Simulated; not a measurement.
{"formula": "Ca2Pt3Ga", "space_group": "R-3m", "property": "optical response and colour of a metal", "method": {"name": "r²SCAN", "program": "dft", "known_error": "In our tests on 21 metals, its reflectance near 633 nm missed the measured one by 4 percentage points in the median, but by 19 to 28 in copper, TiN and AuAl₂, and in an earlier test by 38 in VN."}, "notes": ["The spectrum is that of independent particles, without local fields or spin–orbit coupling. The free electrons' damping isn't calculated, but taken as 0.1 eV. The transitions between bands are smeared by 0.1 eV, and their lifetimes, which would smooth peaks and dips, are left out.", "A reflectance is a flat surface's at normal incidence, and the colour is that of its mirror reflection in daylight. They and ε are means over polarisations. The film is free-standing and has that mean ε, and the sunlight is AM1.5G. The sphere is far smaller than the wavelength, and a value for a range is a mean over photon energy.", "The lowest plasmon is taken as the first energy at which ε₁ rises through zero with an ε₂ under 2, or under 5 if that zero is sharp. The strongest peak of energy loss can lie far higher. Over 8 eV ε₁ often grazes zero, so the plasmon can be many eV wide, and another zero could have counted. Its energy hasn't been tested against measurement."], "values": {"unscreened_plasma_energy_of_free_electrons_eV": 4.15, "least_unscreened_plasma_energy_over_polarisations_eV": 3.99, "polarisation_of_plasmon_and_onset": "along c", "lowest_plasmon_eV": 11.44, "interband_onset_eV": null, "reflectance_percent": {"450 nm": 52, "550 nm": 65, "633 nm": 68, "650 nm": 68}, "permittivity_at_633_nm": {"ε1": -9.0, "ε2": 20}, "interband_ε2": {"0.5 eV": 54, "0.75 eV": 82, "1 eV": 44, "1.25 eV": 27, "1.5 eV": 27, "2 eV": 19, "3 eV": 9.2, "5 eV": 5.0}, "plasmonic_quality_−ε1/ε2_at_633_nm": 0.44, "colour_CIELAB": {"L*": 84, "a*": 0, "b*": 11, "C*": 11}, "sunlight_absorbed_by_an_opaque_piece_percent": 36, "daylight_through_a_10_nm_film_percent": 27, "width_of_hyperbolic_range_eV": 0.0, "absorption_of_a_small_sphere_in_water_um2_per_um3": {"400 to 700 nm": 21, "700 to 1350 nm": 4.1}, "mean_interband_ε2_from_800_to_2500_nm": 48}, "structure": {"cell": {"a": 5.58, "c": 12.347}, "sites": [["Ca", "6c", 0, 0, 0.375], ["Pt", "9d", 0.5, 0, 0.5], ["Ga", "3a", 0, 0, 0]], "relaxed_in": "r²SCAN", "starting_structure": "a calculated one from the Alexandria database"}, "ground_state": {"method": "r²SCAN", "program": "dft", "energy_above_hull_meV_per_atom": 0, "magnetic_order": "none"}, "notes_on_the_results": {"notes": ["The free electrons' plasma energy is 4.15 eV (4.0 across c and 4.5 along c). The plasmon is given for light polarised along c, where the crystal conducts best. That polarisation's ε₁ first rises through zero at 0.38 eV, but with an ε₂ of 81 that is too damped to count as a plasmon. The lowest zero that is sharp, or has little loss, is the plasmon at 11.44 eV.", "Up to 8 eV, the mean ε₂ of the transitions between bands has local peaks of 82 at 0.7 eV and 6.8 at 5.7 eV. For light polarised along c, the ε₂ of the transitions between bands is already over 1 at 0.3 eV, the lowest energy that is looked at, so no onset is given. A clear window, in which it stays under 1 just above the plasmon, is looked for only where the plasmon lies under 5 eV.", "At 633 nm, by axis, ε is −5.3 + 26i across c and −17 + 8.5i along c. Depending on the polarisation, it reflects 62% across c and 81% along c, a contrast of 19 points.", "Between 0.5 and 5 eV, a small sphere of it in water absorbs with its most prominent peak at 4.60 eV, where its cross-section for each volume is 72 μm² per μm³ and ε is −0.50 + 4.9i. The sphere's plasmon needs ε₁ near −3.5 and a small ε₂.", "From 6.35 eV to 8 eV, the highest that is looked at, ε₁ is negative for one polarisation and positive for another, and that is the widest of several such stretches. But to count as hyperbolic it has to be larger in size than ε₂ in both, and no such range is 0.05 eV wide. Within that stretch it comes nearest at 7.19 eV, where ε is 0.75 + 4.5i across c and −0.92 + 5.5i along c."]}, "run_times": {"this_property": ["r²SCAN single point with independent-particle optics (6 atoms, 676 k-points, 338-point k-mesh for the optics, 102 bands, k·p interpolation between the k-points): 58 s on 4 vCPUs (AMD EPYC)."]}}